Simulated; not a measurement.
{"formula": "RbLiWS4", "space_group": "P2_1/m", "property": "refractive index and optical absorption", "method": {"name": "r²SCAN+rVV10 by independent particles, moved to HSE06's gap, without excitons, local fields, phonons or spin–orbit coupling", "program": "dft", "known_error": "In our tests on 54 crystals with direct gaps over 1.2 eV, it missed the refractive index measured below the gap by 3% on average, while Abbe numbers were about a quarter too high, and absorption near the edge was often only half the measured."}, "notes": ["If p, d or f levels of W form a band edge, spin–orbit coupling mixes them, which can brighten a weak or forbidden transition, though not one that parity forbids, and can shrink the spread between polarisations.", "The onsets share the error of HSE06's gap. In our tests on 150 semiconductors to which it gave 1 to 4 eV, HSE06 missed the measured gap by 0.3 eV on average, and was up to about 1 eV too narrow in ionic ones.", "Coordinates of k are in the reciprocal axes of the conventional cell.", "The remaining notes are on the crystal's structure and ground state.", "The gap in r²SCAN+rVV10 is typically 20 to 30% too narrow, by our tests."], "values": {"refractive_index_at_long_wavelengths": 2.25, "electronic_permittivity": 5.06, "refractive_index_at_589_nm": 2.44, "refractive_index_at_589_nm_by_polarisation": {"at 13° from c": 2.38, "along b": 2.43, "at 31° from a": 2.52}, "birefringence_at_long_wavelengths": 0.087, "birefringence_at_589_nm": 0.143, "abbe_number": null, "onset_of_direct_absorption_at_1_per_μm_eV": 2.74, "onset_above_band_gap_eV": 0.32, "onset_of_direct_absorption_at_10_per_μm_eV": 3.02, "direct_absorption_at_589_nm_per_μm": 0, "efficiency_of_an_ideal_solar_cell_0.5_μm_thick_by_direct_absorption_percent": 7.3}, "structure": {"cell": {"a": 5.948, "b": 7.147, "c": 9.2, "beta": 108.26}, "sites": [["Rb", "2e", 0.2015, 0.25, 0.3942], ["Li", "2e", 0.1893, 0.25, 0.8479], ["W", "2e", 0.6646, 0.25, 0.7992], ["S", "2e", 0.8295, 0.25, 0.6144], ["S", "2e", 0.9455, 0.25, 1.0184], ["S", "4f", 0.4388, 0.0035, 0.7808]], "relaxed_in": "r²SCAN+rVV10", "starting_structure": "a calculated one from the Alexandria database"}, "ground_state": {"method": "r²SCAN+rVV10", "program": "dft", "energy_above_hull_meV_per_atom": 62, "magnetic_order": "none"}, "notes_on_the_results": {"notes": ["Every transition is moved up by 0.59 eV, which makes the least direct gap 2.44 eV, as in HSE06. The band gap in HSE06 is 2.41 eV, and without phonons nothing is absorbed between the two.", "The transition across r²SCAN+rVV10's least direct gap, at the zone-boundary point k = (0, 0, 0.5), is forbidden or nearly so: its Kane energy 2|p|²/m is under 0.01 eV. The first transition at that point whose mean Kane energy is 1 eV or more lies 1.05 eV higher.", "Some polarisation reaches 1 per μm at 2.72 eV, and at 2.96 eV all of them do, a spread of 0.25 eV. The first polarisation lies at 43° from a and the last at 14° from c, 79° apart.", "Up to 9 eV, the mean ε₂, smoothed by 0.1 eV, has peaks of 6.3 at 3.8 eV, 6.6 at 4.8 eV, 4.0 at 6.0 eV and 5.5 at 7.5 eV.", "The mean index rises by 0.2169 from 656 to 486 nm, for an Abbe number of 6.7, which doesn't count, since the crystal absorbs at or near those wavelengths.", "Sunlight (AM1.5G) offers 7.3 mA/cm² above the band gap of 2.41 eV, of which a film 500 nm thick on a mirror, with no reflection at its front, absorbs 3.8. With only the radiative loss of a perfect absorber with that gap, a film's efficiency would be 7.3%."]}, "run_times": {"this_property": ["HSE06 single point with band energies (14 atoms, 24 k-points, bands at 3 k-points): 19 s on 16 vCPUs (Intel Xeon).", "r²SCAN+rVV10 single point with independent-particle optics (14 atoms, 54 k-points, 127 bands, k·p interpolation between the k-points): 91 s on 4 vCPUs (Intel Xeon).", "r²SCAN+rVV10 single point with independent-particle optics (14 atoms, 54 k-points, 1 k-point for the optics, 36 empty bands): 47 s on 4 vCPUs (Intel Xeon).", "Together these used 14 vCPU-minutes."]}}